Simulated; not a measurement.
{"formula": "CrO3", "space_group": "Ama2", "property": "Seebeck coefficient against doping and temperature", "of": {"carriers": "electrons"}, "method": {"name": "Boltzmann equation at a constant relaxation time, on r²SCAN's bands with spin–orbit coupling and without rVV10", "program": "The DFT code and BoltzTraP2 26.3.1"}, "notes": ["BoltzTraP2 interpolated the bands from 228 k-points that symmetry leaves distinct, and misses further points near the edges by about 1 meV.", "Each mass is that of one parabolic band with as many electrons and the same conductivity or Seebeck coefficient.", "The values without an axis are for grains of all orientations side by side.", "While one sign of carrier conducts, the coefficient depends on how the relaxation time changes with energy, and not on its length. The second set of values has scattering in proportion to the density of states, which in doped crystals missed measurements by more, nearly always falling short, and sometimes had the wrong sign.", "Doping only moves the Fermi level in the static crystal's bands, which is crude at 10²¹ per cm³. Phonon drag and polarons are left out, and whether the crystal can be so doped or so heated isn't calculated.", "The remaining notes are on the crystal's structure and ground state.", "The gap in r²SCAN+rVV10 is typically 20 to 30% too narrow, by our tests."], "caution": "Some of these results are doubtful; see the notes after them.", "structure": {"cell": {"a": 5.684, "b": 8.253, "c": 4.683}, "sites": [["Cr", "4b", 0.25, 0.1033, 0], ["O", "4a", 0, 0, 0.1158], ["O", "4b", 0.25, 0.1192, 0.6679], ["O", "4b", 0.25, 0.2778, 0.1313]], "relaxed_in": "r²SCAN+rVV10", "starting_structure": "a calculated one from the Materials Project"}, "values": {"net_doping_per_cm3": [1e+18, 1e+19, 1e+20, 1e+21], "seebeck_coefficient_microvolt_per_K": {"300 K": [-807, -608, -410, -213], "600 K": [-853, -655, -456, -257], "900 K": [-876, -677, -479, -279]}, "seebeck_coefficient_with_scattering_by_density_of_states_microvolt_per_K": {"300 K": [-788, -590, -393, -204], "600 K": [-859, -660, -462, -265], "900 K": [-899, -700, -502, -305]}, "seebeck_coefficient_by_axis_microvolt_per_K": {"a": {"300 K": [-822, -623, -425, -227], "600 K": [-869, -670, -472, -272], "900 K": [-891, -692, -494, -294]}, "b": {"300 K": [-777, -578, -380, -181], "600 K": [-815, -617, -418, -217], "900 K": [-831, -633, -434, -233]}, "c": {"300 K": [-802, -604, -405, -206], "600 K": [-834, -635, -437, -235], "900 K": [-848, -649, -450, -249]}}, "conductivity_over_relaxation_time_1e18_per_ohm_m_s": {"300 K": [0.0036, 0.036, 0.36, 3.5], "600 K": [0.0031, 0.031, 0.31, 3.1], "900 K": [0.0028, 0.028, 0.28, 2.7]}, "conductivity_over_relaxation_time_by_axis_1e18_per_ohm_m_s": {"a": {"300 K": [0.0063, 0.063, 0.63, 6.3], "600 K": [0.0062, 0.062, 0.62, 6.2], "900 K": [0.0059, 0.059, 0.59, 5.8]}, "b": {"300 K": [0.0028, 0.028, 0.28, 2.6], "600 K": [0.0019, 0.019, 0.19, 1.7], "900 K": [0.0014, 0.014, 0.14, 1.3]}, "c": {"300 K": [0.0016, 0.016, 0.16, 1.6], "600 K": [0.0013, 0.013, 0.13, 1.2], "900 K": [0.001, 0.01, 0.1, 0.98]}}, "fermi_level_above_the_conduction_band_bottom_eV": {"300 K": [-0.18, -0.12, -0.06, 0.0], "600 K": [-0.41, -0.3, -0.18, -0.05], "900 K": [-0.66, -0.48, -0.3, -0.11]}, "conductivity_mass_in_electron_masses": {"300 K": [7.9, 7.9, 7.9, 8.1], "600 K": [9.0, 9.0, 9.0, 9.2], "900 K": [10, 10, 10, 10]}, "seebeck_mass_in_electron_masses": {"300 K": [11, 11, 11, 11], "600 K": [8.1, 8.1, 8.1, 7.7], "900 K": [6.4, 6.4, 6.4, 6.2]}, "highest_power_factor_over_relaxation_time_1e10_W_per_m_K2_s": {"300 K": 16, "600 K": 20, "900 K": 21}, "doping_at_that_power_factor_per_cm3": {"300 K": 1e+21, "600 K": 1e+21, "900 K": 1e+21}, "seebeck_coefficient_at_that_power_factor_microvolt_per_K": {"300 K": -213, "600 K": -257, "900 K": -279}, "gap_of_these_bands_eV": 2.26}, "ground_state": {"method": "r²SCAN+rVV10", "program": "dft", "energy_above_hull_meV_per_atom": 43, "magnetic_order": "none"}, "notes_on_the_results": {"notes": ["The electrons are so heavy that they may hop rather than move in bands, which the calculation assumes.", "The bands have a gap of 2.26 eV, against a gap of 2.26 eV without spin–orbit coupling.", "Within 0.3 eV of their bottom, the conduction bands have minima at a point near k = (0, 0, 0.4) (2 valleys) and at the zone-boundary point k = (0.5, 1, 0) (one valley, 0.23 eV higher). Here k is in the reciprocal axes of the conventional cell. Valleys with a barrier of under 15 meV between them count as one.", "The highest power factor is sought among the dopings of 10¹⁷ to 10²¹ per cm³ that give the coefficient the carriers' own sign, and leave the Fermi level within 0.5 eV of the gap. At 300, 600 and 900 K it is still rising at one of those limits."], "on_the_method": {"known_error": "In our only tests with gaps over 1 eV in r²SCAN, on three oxides and TiCoSb, whose gaps reach 2.2 eV, it fell short of all 14 measured coefficients, typically by a third."}}, "run_times": {"this_property": ["r²SCAN single point, 2 runs (8 atoms): 6 s (90 k-points) and 12 s (384 k-points) on 4 vCPUs (AMD EPYC).", "r²SCAN single point with band energies, 3 runs (8 atoms, 90 k-points): from 8 s (bands at 34 k-points) to 14 s (bands at 103 k-points) on 4 vCPUs (AMD EPYC), summing to 33 s.", "r²SCAN+SOC single point with band energies, 2 runs (8 atoms, 90 k-points): 16 s (bands at 76 k-points) and 26 s (bands at 192 k-points) on 16 vCPUs (AMD EPYC).", "BoltzTraP2, band interpolation and Boltzmann transport (8 atoms, 18 bands, 228 irreducible k-points): 12 s on 4 vCPUs (AMD EPYC).", "BoltzTraP2, band interpolation and search for valleys (8 atoms, 18 bands, 228 irreducible k-points): 3 s on 4 vCPUs (AMD EPYC).", "Together these used 16 vCPU-minutes."]}}